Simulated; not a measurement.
{"formula": "LaCuZnSi2", "space_group": "I-4m2", "property": "orbital make-up of the electronic states", "method": {"name": "r²SCAN, with Löwdin's projections of the states", "program": "our DFT code", "known_error": "In our tests on 61 crystals, our DFT code and VASP agreed within 0.05 eV on a centre and 1 point on a share nine times in ten, but another choice of orbitals often changes a share by 10 to 60% of itself, and typically moves a centre by 0.1 eV, or by 0.3 for an early metal's d and 0.7 for a metal's p."}, "notes": ["Our DFT code projects the states on free atoms' orbitals, made orthogonal by Löwdin's method, and our own script averages over energy, so counts and shares are approximate.", "A shell's centre is the mean energy of the middle 80% of its filled states, over all its element's atoms, and its marks are the means around their 10% and 90% points. Its count includes its share of the bonds, so a formally empty shell has one too.", "In our tests against measurement (in arXiv:1505.05245 and arXiv:2007.11150), r²SCAN put the d states of Zn and Cd 1.6 to 3.2 eV too high.", "Energies are from the Fermi level, and states are counted down to −12 eV, or −17 for La 5d, Zn 3d and Si 3p. A shell may have gaps between its marks, so its centre is a mean and needn't be a level. Weight in a distant band can pull a mark far out, and the centre too.", "Densities of states are of both spins, and are converged to about 5%, except beside narrow peaks and in dips. Those at the Fermi level are averaged over about 0.1 eV, so beside a steep edge they take in its tail.", "The rest of the states lies in shells that aren't named, such as most elements' outer s, or in no orbital, as between the atoms. Most metals' empty p shells aren't projected on, so their neighbours' counts and shares take in part of that weight.", "The d shell of La is wide enough to take in part of the neighbours' states, so its weight in the filled states and at the Fermi level can be too high.", "The f shell of La is empty in the free atom, so its count is mixed in from other states, and its weight in the filled states and at the Fermi level depends much on the projection."], "values": {"filled_shells": {"La 5d": {"electrons_per_atom": 2.4, "centre_eV": -3.32, "lower_mark_eV": -8.7, "upper_mark_eV": -0.9}, "La 4f": {"electrons_per_atom": 0.2, "centre_eV": -2.05, "lower_mark_eV": -5.9, "upper_mark_eV": -0.2}, "Cu 3d": {"electrons_per_atom": 9.7, "centre_eV": -3.86, "lower_mark_eV": -4.6, "upper_mark_eV": -2.7}, "Zn 3d": {"electrons_per_atom": 9.9, "centre_eV": -8.25, "lower_mark_eV": -8.7, "upper_mark_eV": -7.8}, "Si 3p": {"electrons_per_atom": 3.3, "centre_eV": -3.63, "lower_mark_eV": -7.2, "upper_mark_eV": -1.3}}, "states_at_the_fermi_level_per_eV_per_atom": 0.22, "mean_states_per_eV_per_atom_in_ranges_from_the_fermi_level": {"−1.5 to 0 eV": 0.25, "−0.3 to 0 eV": 0.23, "0 to 0.3 eV": 0.24, "0 to 1.5 eV": 0.45}, "shares_at_the_fermi_level_percent": {"Si 3p": 34, "La 5d": 30, "La 4f": 10, "Cu 3d": 6, "Zn 3d": 1, "the rest": 19}, "states_at_the_fermi_level_per_eV_per_atom_of_its_element": {"La 5d": 0.33, "La 4f": 0.11, "Cu 3d": 0.07, "Zn 3d": 0.011, "Si 3p": 0.19}}, "structure": {"cell": {"a": 4.207, "c": 9.998}, "sites": [["La", "2a", 0, 0, 0], ["Cu", "2c", 0, 0.5, 0.25], ["Zn", "2d", 0, 0.5, 0.75], ["Si", "4e", 0, 0, 0.3801]], "relaxed_in": "r²SCAN", "starting_structure": "a calculated one from the Alexandria database"}, "ground_state": {"method": "r²SCAN", "program": "our DFT code", "energy_above_hull_meV_per_atom": 0, "magnetic_order": "none"}, "notes_on_the_results": {"notes": ["Within 1.5 eV of the Fermi level the density of states, per eV and atom and averaged over about 0.1 eV, is highest (0.85) at the upper end of that range. Within 1.5 eV of the Fermi level it is lowest (0.14) at −0.40 eV."]}, "run_times": {"this_property": ["Our DFT code, r²SCAN single point with density of states (5 atoms, 9×9×9 k-mesh, 17×17×17 k-mesh for the density of states): 41 s on 4 vCPUs (AMD EPYC)."]}}